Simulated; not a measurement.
{"film": "phosphosilicate glass with one P to eight Si", "gas": "HF", "method": "Plane-wave PAW DFT in VASP 6.6.1, at Γ, in fixed periodic cells with one neutral molecule or atom of the gas. The learned potential PET-MAD-S 1.6, with D3, proposed the sites and paths, and chose the optimiser's steps. Any structure here was then relaxed on r²SCAN+rVV10's own forces, with a cutoff of 400 eV and VASP's standard PAW datasets for most non-metals. Those settings also gave the vibrations, and leave multiple bonds such as N₂'s about 1% too long. Energies are single points at those structures, with more accurate datasets and a cutoff of 600 eV, in r²SCAN+rVV10, rev-vdW-DF2, PBE0-D3(BJ) and r²SCAN. The last lacks long-range dispersion, and any of them may prefer another site or path than the first's. Spin is assumed to be absent. Energies have no zero-point or thermal term, unless they say so.", "cells": "The film is modelled by 5 periodic cells, with no surface, which were chosen from 12 for a low energy and a wide gap. Each was built from chosen groups, with no dangling bond, by Wooten, Winer and Weaire's bond switching on our own rough springs, at a chosen 2.2 g/cm³, so its chemistry is assumed, and a deposited film has more defects. The learned potential PET-MAD-S 1.6 then relaxed each, with or without a brief anneal, and kept whichever of 50 or more local disturbances lowered it, and r²SCAN+rVV10 relaxed it to zero stress. This case tried 5 of them, with their atoms relaxed again in VASP.", "check_against_measurements": "This case has no verdict of its own. r²SCAN+rVV10's medians, with zero-point energy, were compared with measurements by marks that were set beforehand. For He, Ne, H₂, O₂, Ar and N₂ in plain, melt-quenched amorphous SiO₂ they're 0.07 eV from silica glass's heats of solution on average, and five bind too strongly. That passes the mark of 0.1 eV, but is 64% of their mean size, so it shows little more than that they're small. SiO₂ of ordinary density that was built by bond switching does the same.", "known_errors": "These are in r²SCAN+rVV10, with percentages of the values' mean size. A case's cells scatter by 0.12 eV (33%) on average, as a standard deviation, so a median of five is itself rough. In cells of 22 films, nearly all of light elements, eight k-points, relaxing at the final settings, or single points in a second code (our DFT code) each moved the value by at most 0.006 eV (under 2%) on average, as did eight copies of the cell with one molecule, in the learned potential. A harder search from another seed found a site more than 0.05 eV lower in 1 of 30 cells, by 0.38 eV (57% of that one).", "film_alone": {"atoms_in_a_cell": {"Si": 32, "P": 4, "O": 74}, "density_g_per_cm3": 2.31, "median_gap_at_Γ_eV": {"r²SCAN+rVV10": 5.77, "rev-vdW-DF2": 5.05, "PBE0-D3(BJ)": 7.79, "r²SCAN": 5.9}}, "definitions": "A cell's energy of solution is that of moving one molecule or atom from the vacuum to the lowest site found in that cell, and is negative where it binds. The gas has to stay whole, with no new covalent bond, though it may bind to a metal's ion, and H₂O, NH₃, HF and H₂ to any cation. The potential relaxed it from dozens of starts in each cell, and r²SCAN+rVV10 from the lowest few of those. A real film also has rare sites that cells so small lack, which could hold the first of a gas more tightly. The gas's vibrations are harmonic, with the film held. One whose force constant is negative or under 0.05 eV/Å² is listed as soft, and is raised to that wherever it's used. The film's strain energy is that of its atoms as they stand, with the gas taken away, minus the relaxed film's. Two of the film's atoms count as bonded up to 0.33 Å beyond their covalent radii's sum, but not a metal to a metal, Si or Ge, nor two cations that only share an edge. A bond is listed as broken or made only if their distance also changes by more than 0.5 Å.", "cells_with_a_value": 5, "free_gas_in_r²SCAN+rVV10": {"bonds_Å": [0.929], "wavenumbers_per_cm": [4100]}, "median_energy_of_solution_eV": {"r²SCAN+rVV10": -0.8, "rev-vdW-DF2": -0.66, "PBE0-D3(BJ)": -0.66, "r²SCAN": -0.65}, "methods_with_dispersion_agree": {"on_the_sign": true, "spread_eV": 0.14, "as_a_percent_of_r²SCAN+rVV10's": 18}, "r²SCAN+rVV10's_median_with_the_gas's_zero-point_energy_eV": -0.72, "by_cell": {"cell 1": {"energy_above_the_free_gas_eV": {"r²SCAN+rVV10": -0.8, "rev-vdW-DF2": -0.66, "PBE0-D3(BJ)": -0.66, "r²SCAN": -0.65}, "r²SCAN+rVV10": {"zero-point_energy_above_the_free_gas's_eV": 0.07, "gas's_wavenumbers_per_cm": [60, 120, 300, 880, 910, 3010], "gas's_bonds_Å": [0.979], "nearest_contacts_Å": "H···O 1.48, H···P 2.64, F···O 2.75, H···O 2.78, F···O 2.82, H···O 2.93", "gas's_Bader_charge": -0.05, "from_its_centre_to_the_untouched_film's_nearest_atom_Å": 2.25, "film's_largest_move_Å": "O 0.24", "film's_strain_energy_eV": 0.12, "film's_bonds_changed": "none", "gas's_atoms_from_its_centre_Å": "F 0.01 0.05 -0.01; H -0.12 -0.90 0.22", "film's_atoms_within_4_Å_of_that_centre": "O -0.36 -2.28 0.66; O 1.10 1.96 -1.66; O 2.35 1.43 0.71; O -1.67 -1.15 -2.08; O -1.09 2.79 -0.43; Si 2.45 1.56 -0.89; O 1.00 0.69 2.84; Si 2.34 0.43 1.97; Si -0.42 2.43 -1.86; O 2.52 -1.12 1.45; O -1.32 1.36 -2.67; O 2.98 0.17 -1.51; P -0.89 -2.74 1.94; Si -1.22 -0.12 -3.26; O 0.27 3.04 1.87; O -3.15 -1.96 0.02; Si 0.19 2.07 3.15; O 0.28 -0.39 -3.77; Si -3.15 -1.48 -1.55; O -0.01 -2.24 3.15; Si -0.45 3.80 0.65; O -2.33 -2.20 2.32"}}, "cell 2": {"energy_above_the_free_gas_eV": {"r²SCAN+rVV10": -0.8, "rev-vdW-DF2": -0.67, "PBE0-D3(BJ)": -0.69, "r²SCAN": -0.65}, "r²SCAN+rVV10": {"zero-point_energy_above_the_free_gas's_eV": 0.07, "gas's_wavenumbers_per_cm": [70, 120, 250, 810, 840, 3210], "gas's_bonds_Å": [0.968], "nearest_contacts_Å": "H···O 1.53, F···O 2.80, H···P 2.86, F···O 2.87, F···O 2.87, F···Si 2.88", "gas's_Bader_charge": -0.04, "from_its_centre_to_the_untouched_film's_nearest_atom_Å": 2.43, "film's_largest_move_Å": "O 0.10", "film's_strain_energy_eV": 0.09, "film's_bonds_changed": "none", "gas's_atoms_from_its_centre_Å": "F -0.02 0.04 -0.03; H 0.39 -0.67 0.49", "film's_atoms_within_4_Å_of_that_centre": "O 1.08 -1.79 1.28; O -1.85 2.02 -0.76; O 2.24 0.28 -1.77; O 0.28 -1.26 -2.57; Si 0.94 0.20 -2.73; O -0.23 1.29 -2.69; O 0.62 2.95 -0.95; Si -0.68 2.53 -1.76; O -3.14 0.17 0.63; O -0.20 2.23 2.47; Si -3.17 1.11 -0.69; O 2.13 1.21 2.46; P 0.90 -3.07 1.96; Si 1.36 2.62 2.40; O -3.27 0.14 -2.00; O 1.07 -3.58 -1.42"}}, "cell 3": {"energy_above_the_free_gas_eV": {"r²SCAN+rVV10": -0.73, "rev-vdW-DF2": -0.55, "PBE0-D3(BJ)": -0.61, "r²SCAN": -0.58}, "r²SCAN+rVV10": {"zero-point_energy_above_the_free_gas's_eV": 0.07, "gas's_wavenumbers_per_cm": [70, 110, 290, 880, 940, 3010], "gas's_bonds_Å": [0.978], "nearest_contacts_Å": "H···O 1.48, H···P 2.51, F···O 2.67, H···O 2.81, F···Si 2.90, F···O 2.92", "gas's_Bader_charge": -0.06, "from_its_centre_to_the_untouched_film's_nearest_atom_Å": 2.23, "film's_largest_move_Å": "O 0.18", "film's_strain_energy_eV": 0.12, "film's_bonds_changed": "none", "gas's_atoms_from_its_centre_Å": "F -0.03 0.04 0.00; H 0.50 -0.78 0.06", "film's_atoms_within_4_Å_of_that_centre": "O 1.31 -2.02 -0.04; O -0.39 2.44 1.10; Si 1.17 2.59 0.71; O 2.10 1.47 1.41; O -0.29 1.34 -2.61; O 1.38 2.53 -0.89; O -0.26 -1.44 2.68; O -2.56 -1.20 -1.34; O -1.71 -2.54 0.83; O -2.77 1.73 0.03; P 1.65 -2.46 -1.40; Si 1.10 2.12 -2.40; Si -2.93 -1.78 0.12; O 2.21 -1.32 -2.30; Si -1.84 2.90 0.64; O -3.50 -0.57 1.04; Si -0.95 -2.81 2.21; O 0.43 -3.12 -2.14; Si 0.86 -0.88 3.68; O 2.31 1.20 -2.98; O 0.69 0.71 3.87"}}, "cell 4": {"energy_above_the_free_gas_eV": {"r²SCAN+rVV10": -0.74, "rev-vdW-DF2": -0.58, "PBE0-D3(BJ)": -0.61, "r²SCAN": -0.59}, "r²SCAN+rVV10": {"zero-point_energy_above_the_free_gas's_eV": 0.08, "gas's_wavenumbers_per_cm": [110, 150, 230, 830, 990, 3060], "gas's_bonds_Å": [0.976], "nearest_contacts_Å": "H···O 1.53, H···O 2.43, H···P 2.60, H···O 2.71, H···Si 2.92, H···O 2.95", "gas's_Bader_charge": -0.05, "from_its_centre_to_the_untouched_film's_nearest_atom_Å": 2.61, "film's_largest_move_Å": "O 0.20", "film's_strain_energy_eV": 0.1, "film's_bonds_changed": "none", "gas's_atoms_from_its_centre_Å": "F 0.01 -0.01 -0.05; H -0.27 0.23 0.86", "film's_atoms_within_4_Å_of_that_centre": "O -0.52 0.70 2.30; O -2.67 0.20 0.46; O -1.30 2.48 -0.24; Si -2.51 1.47 -0.54; O 2.49 -1.40 0.81; O 2.51 1.13 1.37; O 1.09 2.61 -1.30; O 0.05 0.76 -3.03; Si 0.11 3.24 -0.16; O -2.40 0.91 -2.07; Si 2.63 -0.35 2.00; O 1.98 -2.07 -1.73; O 0.74 3.07 1.31; P 0.04 -0.05 3.43; O 1.43 -0.69 3.09; Si -1.47 0.26 -3.23; Si 3.09 -1.85 -0.60; Si 0.82 2.17 -2.82; O -1.39 -1.34 -3.31; Si 2.13 2.59 1.93"}}, "cell 5": {"energy_above_the_free_gas_eV": {"r²SCAN+rVV10": -0.81, "rev-vdW-DF2": -0.68, "PBE0-D3(BJ)": -0.68, "r²SCAN": -0.65}, "r²SCAN+rVV10": {"zero-point_energy_above_the_free_gas's_eV": 0.07, "gas's_wavenumbers_per_cm": [70, 140, 290, 860, 910, 3010], "gas's_bonds_Å": [0.978], "nearest_contacts_Å": "H···O 1.47, H···O 2.69, H···P 2.74, F···O 2.79, F···O 2.89, F···O 2.90", "gas's_Bader_charge": -0.06, "from_its_centre_to_the_untouched_film's_nearest_atom_Å": 2.35, "film's_largest_move_Å": "O 0.26", "film's_strain_energy_eV": 0.13, "film's_bonds_changed": "none", "gas's_atoms_from_its_centre_Å": "F -0.02 0.00 0.05; H 0.31 0.00 -0.88", "film's_atoms_within_4_Å_of_that_centre": "O 0.81 0.04 -2.26; O 0.04 2.33 1.58; O 1.10 -2.56 -0.60; O 0.34 -2.18 1.92; O -2.22 1.09 1.56; Si -0.92 1.41 2.45; O -1.41 -2.62 -0.07; Si 0.03 -2.96 0.56; O -0.24 0.08 3.01; O 3.18 0.26 0.30; O 2.04 2.73 -0.04; Si 0.64 3.35 0.53; O -3.17 -1.04 -1.28; Si 0.01 -1.46 3.30; P 0.54 -0.63 -3.54; O -0.30 3.58 -0.77; Si 3.12 1.82 0.74; Si -2.96 -2.20 -0.16; O -1.11 2.18 -2.93; O -0.28 -1.95 -3.33; Si 2.66 -2.65 -1.03"}}}, "run_times": ["r²SCAN+rVV10 relaxation and vibrations of the free gas, in VASP (2 atoms): 341 s on 16 vCPUs (Intel Xeon).", "single points in r²SCAN+rVV10, then rev-vdW-DF2, then r²SCAN, then PBE0-D3(BJ), in VASP, 16 runs (2 to 112 atoms): 238 to 1,768 s each on 16 vCPUs (AMD EPYC, Intel Xeon).", "r²SCAN+rVV10 relaxation of the film alone, in VASP, 7 runs (110 atoms): 235 to 444 s each on 16 vCPUs (AMD EPYC, Intel Xeon).", "the search for sites and paths with the learned potential PET-MAD-S 1.6, 5 runs (112 atoms): 2,139 to 8,493 s each on 16 vCPUs (AMD EPYC, Intel Xeon).", "r²SCAN+rVV10 relaxation of the gas at a site, in VASP, 20 runs (112 atoms): 186 to 1,117 s each on 16 vCPUs (AMD EPYC, Intel Xeon).", "r²SCAN+rVV10 search for the saddle at a top, in VASP, 33 runs (112 atoms): 349 to 3,231 s each on 16 vCPUs (AMD EPYC, Intel Xeon).", "r²SCAN+rVV10 relaxations from both sides of the highest top, in VASP, 5 runs (112 atoms): 775 to 1,586 s each on 16 vCPUs (AMD EPYC).", "single points in r²SCAN+rVV10, in VASP, 10 runs (110 atoms): 208 to 301 s each on 16 vCPUs (AMD EPYC, Intel Xeon).", "r²SCAN+rVV10 vibrations of the gas in the held film, in VASP, 10 runs (112 atoms): 657 to 1,112 s each on 16 vCPUs (AMD EPYC, Intel Xeon)."]}